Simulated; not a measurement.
{"formula": "Ba3Pt2Au", "space_group": "Cmmm", "property": "plasma frequency and Fermi velocity", "method": {"name": "r²SCAN", "program": "The DFT code and BoltzTraP2 26.3.1", "known_error": "In our tests on 28 metals, its plasma frequencies missed the measured ones by 13% in the median and were mostly too high, most of all in the magnets Fe and FeSn, at 1.7 and 2.6 times the measured."}, "notes": ["BoltzTraP2 interpolated the bands from 204 irreducible k-points. The sums over the Fermi surface are at 300 K, without spin–orbit coupling. The plasma frequency is Drude's, unscreened. All electrons are taken to have one mean free path λ, which isn't calculated. Correlations that make electrons heavier are left out."], "values": {"plasma_frequency_eV": 3.88, "rms_fermi_velocity_1e5_m_per_s": 7.04, "resistivity_times_mean_free_path_1e-16_ohm_m2": 23.5, "lowest_plasma_frequency_eV": 3.49, "highest_plasma_frequency_eV": 4.1, "resistivity_times_mean_free_path_along_best_axis_1e-16_ohm_m2": 20.8, "resistivity_times_mean_free_path_along_worst_axis_1e-16_ohm_m2": 31.1}, "structure": {"cell": {"a": 5.496, "b": 16.324, "c": 3.88}, "sites": [["Ba", "2a", 0, 0, 0], ["Ba", "4i", 0, 0.326, 0], ["Pt", "4j", 0, 0.1624, 0.5], ["Au", "2c", 0.5, 0, 0.5]], "relaxed_in": "r²SCAN", "starting_structure": "a calculated one from the Alexandria database"}, "ground_state": {"method": "r²SCAN", "program": "dft", "energy_above_hull_meV_per_atom": 50, "magnetic_order": "none"}, "notes_on_the_results": {"notes": ["The plasma frequency is 4.10 eV along a, 4.01 along c and 3.49 along b, with a root mean square of 3.88. On their own k-mesh, these sums have 0.34 states per eV and atom at the Fermi level.", "The resistivity times λ is 20.8 × 10⁻¹⁶ Ω m² along c, 21.1 along a and 31.1 along b, with a harmonic mean of 23.5."]}, "run_times": {"this_property": ["r²SCAN single point with band energies (6 atoms, 280 k-points, bands at 79 k-points): 24 s on 4 vCPUs (AMD EPYC).", "r²SCAN single point with band energies, 2 runs (6 atoms, 280 k-points): 7 s (bands at 204 k-points) and 13 s (bands at 320 k-points) on 16 vCPUs (AMD EPYC).", "BoltzTraP2, band interpolation and Boltzmann transport, 2 runs (6 atoms, 5 bands): 5 s (204 irreducible k-points) and 6 s (79 irreducible k-points) on 4 vCPUs (AMD EPYC).", "Together these used 7.7 vCPU-minutes."]}}